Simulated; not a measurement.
{"formula": "NaCaIrH6", "space_group": "F-43m", "property": "refractive index and optical absorption", "method": {"name": "r²SCAN with spin–orbit coupling, by independent particles, with the shift that would give HSE06's gap without the coupling, and without excitons, local fields or phonons", "program": "dft", "known_error": "In our tests it missed 15 measured gaps of compounds of Tl, Pb or Bi by 0.4 eV on average, mostly too low, and eight refractive indices were 4% too high."}, "notes": ["Each transition is smeared by 0.1 eV, which limits how well an onset is placed.", "If this gap lies between the filled and the empty d levels of Ir, excitations within that shell can absorb light far below it.", "The onsets share the error of HSE06's gap. In our tests on nine compounds of Pd, Pt or Ir without moments, none an oxide, fluoride or chloride, HSE06 missed the measured gap by 0.3 eV on average, either way.", "The remaining notes are on the crystal's structure and ground state.", "The gap in r²SCAN is typically 20 to 30% too narrow, by our tests.", "With spin–orbit coupling a gap in r²SCAN is usually too narrow, so it needn't be nearer the real one than the gap without."], "values": {"refractive_index_at_long_wavelengths": 1.94, "electronic_permittivity": 3.76, "refractive_index_at_589_nm": 1.98, "abbe_number": 32, "onset_of_direct_absorption_at_1_per_μm_eV": 5.2, "onset_above_band_gap_eV": 0.69, "onset_of_direct_absorption_at_10_per_μm_eV": 5.79, "direct_absorption_at_589_nm_per_μm": 0, "efficiency_of_an_ideal_solar_cell_0.5_μm_thick_by_direct_absorption_percent": 0.0}, "structure": {"cell": {"a": 7.175}, "sites": [["Na", "4a", 0, 0, 0], ["Ca", "4b", 0.5, 0.5, 0.5], ["Ir", "4c", 0.25, 0.25, 0.25], ["H", "24g", 0.0177, 0.25, 0.25]], "relaxed_in": "r²SCAN", "starting_structure": "a calculated one from the Materials Project"}, "ground_state": {"method": "r²SCAN", "program": "dft", "energy_above_hull_meV_per_atom": 0, "magnetic_order": "none"}, "notes_on_the_results": {"notes": ["Every transition is moved up by 1.01 eV, which without the coupling would make the least direct gap 4.84 eV, as in HSE06. The coupling narrows r²SCAN's least direct gap by 0.27 eV, to 3.56 eV, which the shift makes 4.57 eV. It narrows r²SCAN's band gap by 0.31 eV, and the same change turns the 4.82 eV in HSE06 into 4.51 eV.", "Direct absorption that is under 1 per μm, but can still matter in a thick piece, begins at the least direct gap of 4.57 eV.", "Up to 12 eV, the mean ε₂, smoothed, has peaks of 8.4 at 7.3 eV and 5.4 at 11.3 eV.", "Without the coupling, by the same functional and shift, absorption would reach 1 per μm at 5.26 eV, which is 0.44 eV above its band gap of 4.82 eV; the index at 589 nm would be 1.98; the Abbe number would be 32.3; a film's efficiency would be 0.0%."]}, "run_times": {"this_property": ["r²SCAN single point (9 atoms, 5×5×5 k-mesh): 5 s on 4 vCPUs (AMD EPYC).", "HSE06 single point with band energies (9 atoms, 4×4×4 k-mesh, bands at 1 k-point): 9 s on 16 vCPUs (AMD EPYC).", "r²SCAN+SOC single point with band energies (9 atoms, 5×5×5 k-mesh, with a search for the band edges over many further k-points): 6 s on 16 vCPUs (AMD EPYC).", "r²SCAN+SOC single point with independent-particle optics (9 atoms, 6×6×6 k-mesh, 36×36×36 k-mesh for the optics, 66 empty bands): 4.9 min on 16 vCPUs (AMD EPYC).", "r²SCAN single point with independent-particle optics (9 atoms, 6×6×6 k-mesh, 36×36×36 k-mesh for the optics, 33 empty bands): 60 s on 16 vCPUs (AMD EPYC).", "r²SCAN single point with independent-particle optics (9 atoms, 6×6×6 k-mesh, 33 empty bands): 14 s on 4 vCPUs (AMD EPYC).", "Together these used 1.7 vCPU-hours."]}}